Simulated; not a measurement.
{"formula": "LiBa3Re2O9", "space_group": "P-3m1", "property": "relaxed structure and formation energy", "method": {"name": "r²SCAN", "program": "dft", "known_error": "On oxides and halides in our tests, it missed measured formation enthalpies by 0.07 eV per atom and volumes by 1% on average. Its competing phases and elements may have used any of our builds. Put on one zero, their energies agreed within 0.13 meV per atom in nine of ten, but about one magnetic run in fifty ended in another state."}, "notes": ["A learned potential took the relaxation's first steps, and DFT finished it. No distortion of lower symmetry was looked for, except any that an order of spins or orbitals brings, so the crystal may be unstable against one.", "The values with spin–orbit coupling rest on a further run, with no atom moved and the spins started along c. All the others leave it out.", "The hull is built from a list of measured and predicted phases of these elements, in the same method. Most of those were relaxed by a learned potential and then loosely by DFT, which in a few left the potential's cell as it was.", "In our tests the cohesive energies of 22 transition metals missed by 0.4 eV per atom on average, and a compound carries its elements' errors in proportion.", "The states at the Fermi level are averaged over about 0.1 eV.", "A label such as Ba1 counts that element's sites, in the structure's order.", "The formation energy is relative to bcc Li, bcc Ba, hcp Re and O₂ molecules.", "Our list of phases has no other structure of this formula, so none was compared.", "Without a U, r²SCAN can turn an insulating oxide or halide with moments into a metal.", "The magnetic orders were compared without spin–orbit coupling, which is strong on Re, and can change which is lowest.", "r²SCAN can give a metal moments that are too large, or that the real one lacks, and can choose the wrong order."], "caution": "Some of these results are doubtful; see the notes after them.", "structure": {"cell": {"a": 5.712, "c": 7.049}, "sites": [["Li", "1a", 0, 0, 0], ["Ba", "1b", 0, 0, 0.5], ["Ba", "2d", "1/3", "2/3", 0.1524], ["Re", "2d", "1/3", "2/3", 0.665], ["O", "3f", 0.5, 0, 0.5], ["O", "6i", 0.1765, 0.8235, 0.8152]], "relaxed_in": "r²SCAN", "before_relaxation": {"source": "a calculated one from the Alexandria database", "space_group": "P-3m1", "cell": {"a": 5.782, "c": 7.131}, "sites": [["Li", "1a", 0, 0, 0], ["Ba", "1b", 0, 0, 0.5], ["Ba", "2d", "1/3", "2/3", 0.1519], ["Re", "2d", "1/3", "2/3", 0.6637], ["O", "3f", 0.5, 0, 0.5], ["O", "6i", 0.1765, 0.8235, 0.8151]]}}, "values": {"formation_energy_eV_per_atom": -2.5, "energy_above_hull_meV_per_atom": 14, "cohesive_energy_eV_per_atom": 5.72, "band_gap_eV": 0.0, "states_at_fermi_level_per_eV_per_atom": 0.13, "unenhanced_sommerfeld_coefficient_mJ_per_K2_per_mol_of_atoms": 0.3, "density_g_per_cm3": 7.8, "volume_Å3_per_atom": 13.28, "magnetic_order": "antiferromagnetic", "kind_of_order_is_decided_in_this_method": true, "net_moment_μB_per_formula_unit": 0.0, "formation_energy_with_spin_orbit_eV_per_atom": -2.494, "band_gap_with_spin_orbit_eV": 0.0, "states_at_fermi_level_with_spin_orbit_per_eV_per_atom": 0.21, "dimensions_of_bonding": 3, "is_polar": false, "nearest_neighbours_Å": {"Re–O": 1.88, "Li–O": 2.18, "Ba–O": 2.83}, "neighbours": {"Li": "6 O at 2.18 Å [LiO₆ octahedron]", "Ba1": "12 O (6 at 2.83 and 6 at 2.86 Å) [BaO₁₂ cuboctahedron]", "Ba2": "12 O (3 at 2.84, 6 at 2.87 and 3 at 2.95 Å) [BaO₁₂ cuboctahedron]", "Re": "6 O (3 at 1.88 and 3 at 2.02 Å) [ReO₆ octahedron]", "O1": "2 Re at 2.02 Å (180° apart) and 4 Ba (2 at 2.86 and 2 at 2.95 Å)", "O2": "1 Re at 1.88 Å, 1 Li at 2.18 Å and 4 Ba (1 at 2.83, 1 at 2.84 and 2 at 2.87 Å)"}, "shortest_distances_of_other_pairs_Å": {"Ba–Re": 3.44, "Li–Ba": 3.47, "Ba–Ba": 3.94}, "lowest_mixture_of_other_formulas": [{"formula": "LiBa2ReO6", "space_group": "Fm-3m", "share_of_atoms": 0.667, "formation_energy_eV_per_atom": -2.592, "structure_is_from": "the Materials Project"}, {"formula": "BaReO3", "space_group": "C2/m", "share_of_atoms": 0.333, "formation_energy_eV_per_atom": -2.357, "structure_is_from": "our own calculations"}], "energy_above_that_mixture_meV_per_atom": 14}, "notes_on_the_results": {"notes": ["Through its 6 O, Li shares faces with 8 Ba, and corners with 6 Re. Through its 12 O, Ba1 shares faces with 2 Li, 6 Ba and 6 Re, and corners with 12 Ba. Through its 12 O, Ba2 shares faces with 3 Li, 6 Ba and 5 Re, and corners with 12 Ba. Through its 6 O, Re shares faces with 8 Ba, and corners with 3 Li and 3 Re (Re–O–Re 180°).", "The relaxed crystal is itself among the listed phases, one from Alexandria.", "In its magnetic order, a distortion strains the crystal by up to 0.3%, which is averaged out in the structure that is given."]}, "run_times": {"relaxation_and_ground_state": ["The learned potential PET-MAD, first guess at the structure, which DFT may not use (15 atoms): 11 s on 4 vCPUs (AMD EPYC).", "r²SCAN single point, 7 runs (15 atoms): from 5 s (100 k-points, light settings) to 15 s (100 k-points, spin-polarised, light settings) on 4 vCPUs (AMD EPYC), summing to 63 s.", "r²SCAN single point, 12 runs: from 5 s (30 atoms, 50 k-points, spin-polarised, light settings) to 71 s (30 atoms, 288 k-points, spin-polarised) on 16 vCPUs, summing to 4.6 min.", "r²SCAN relaxation, 6 runs (spin-polarised): from 11 s (15 atoms, 243 k-points, 5 steps) to 40 s (30 atoms, 108 k-points, 5 steps) on 16 vCPUs, summing to 2.3 min.", "r²SCAN single point with band energies (30 atoms, 288 k-points, bands at 180 k-points, spin-polarised): 66 s on 16 vCPUs (AMD EPYC).", "r²SCAN single point with density of states (30 atoms, 45 k-points, 360-point k-mesh for the density of states, spin-polarised): 58 s on 16 vCPUs (Intel Xeon).", "r²SCAN+SOC single point with density of states (30 atoms, 45 k-points, 360-point k-mesh for the density of states): 2.5 min on 16 vCPUs (Intel Xeon).", "Together these used 3.1 vCPU-hours."]}}